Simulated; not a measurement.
{"material": "ZrBi on AlN(000-1)", "family": "contacts to nitride semiconductors", "design": {"semiconductor": "AlN", "face": "(000-1)", "contact": "ZrBi"}, "name": "ZrBi on AlN(000-1)", "semiconductor": "AlN", "semiconductor_face": "(000-1)", "contact": "ZrBi", "contact_structure": "relaxed from COD 8100032", "contact_space_group": "Cmcm", "spin": "none, so any magnetic order is left out", "terminating_element": null, "segregated_element": null, "method": "Periodic cells of alternating semiconductor and contact, each with two interfaces and its own orientation of the contact, which takes the strain. The learned potential PET-MAD chose each cell's endings and arrangement. Our DFT code then relaxed all but the semiconductor's middle in r²SCAN (PAW, 480 eV). A barrier joins r²SCAN's Fermi level to the bulk's HSE06 band edges through the electrostatic potential in that middle, with spin–orbit coupling in the valence edge. It is the named face's, and the interface energy is the mean of that face's and the opposite one's. The interface energy is against the bulk semiconductor and the strained contact, whose strain energy is the learned potential's, at the chemical potentials given, which are in the middle of any range that is left free, and against the pure element for any added atoms. That with no reservoir has each cell at the potentials that favour it least, of those that the two crystals allow. A relaxation has settled once its forces are under 0.12 eV/Å and the next step promises under 0.03 eV, or once they are under 0.35 eV/Å and two steps have gained under 0.03 eV.", "check_against_measurements": {"summary": "This method failed its comparison with measurements on such contacts. Against published electron barriers of 13 contacts on GaN and AlN, it was 1.16 eV off (root mean square), though studies of n-type and p-type layers differ by more than that among themselves. Within one study, the difference between two contacts was 1.00 eV off, which is worse than the 0.42 eV of predicting none. AlGaN₂, BN, most compounds and interface energies are unchecked. That comparison came before the search was made to favour stoichiometric faces, and a rerun of most of its cases was still worse than predicting none. The calculated gaps of GaN and AlN are 3.15 and 5.61 eV, against a measured 3.43 (Liu et al., MRS Proceedings) and 6.02 (Physical Review B 82, 075208, 2010). So these values are this method's, and aren't known to be a real contact's.", "properties": {}}, "notes": ["on this polar face the barrier is rough, as the potential's slope in the semiconductor's middle is followed in a straight line to the face", "every interface is clean and at 0 K; the search lets the outer 3 to 4 Å of each crystal mix, which for a reactive metal can take up most or all of the contact, as that may be only 11 Å thick", "the search is short and can miss the lowest arrangement, and the barriers have no image lowering or band bending", "the k-mesh is shifted to leave out the zone's centre, so states at a band's very edge aren't sampled; a negative barrier means that the Fermi level lies in the band, and its size is rough", "VASP supplied the band edges' small steps from the k-mesh to the true extrema, and the spin–orbit shift", "in choosing the cells, any more or less N than a stoichiometric face has was priced at whichever end of the semiconductor's range of chemical potentials favours it least", "the search could add or remove outer atoms, so the element that meets the contact needn't be the one that usually ends this face"], "electron_barrier_eV": 1.83, "hole_barrier_eV": 3.78, "hse06_band_gap_eV": 5.61, "interface_energy_J_per_m2": 1.8, "interface_energy_with_no_reservoir_J_per_m2": 1.91, "values_are": "means over the cells", "cells_without_a_result": 0, "barrier_standard_error_eV": 0.19, "barrier_standard_error_is": "from the 0.27 eV by which such a contact's cells usually scatter", "chemical_potentials_against_the_elements_eV": {"Al": -1.63, "N": -1.63, "Zr": -0.48, "Bi": -0.48}, "cells": [{"contact_face": "(001)", "contact_strains_percent": [6.5, -0.7], "area_angstrom2": 66.8, "formula": "Al72Bi30N72Zr32", "electron_barrier_eV": 1.81, "hole_barrier_eV": 3.8, "interface_energy_J_per_m2": 1.78, "rough_electron_barrier_at_the_opposite_face_eV": 2.59, "k_mesh": [4, 4, 1], "largest_force_eV_per_angstrom": 0.048, "relaxation_settled": true, "thickest_mixed_layer_angstrom": 0.0, "contact_atoms": 62, "contact_atoms_over_3.6_angstrom_from_the_semiconductors": 49, "structure_from_the_learned_potential": {"lattice_angstrom": [[6.212, 5.38, 0.0], [-6.212, 5.38, 0.0], [-1.534, -0.375, 47.268]], "species": ["Zr", "Zr", "Zr", "Bi", "Bi", "Bi", "Zr", "Zr", "Zr", "Bi", "Bi", "Bi", "Al", "Al", "Al", "Al", "Al", "Al", "Al", "Al", "N", "N", "N", "N", "N", "N", "N", "N", "Al", "Al", "Al", "Al", "Al", "Al", "Al", "Al", "N", "N", "N", "N", "N", "N", "N", "N", "Al", "Al", "Al", "Al", "Al", "Al", "Al", "Al", "N", "N", "N", "N", "N", "N", "N", "N", "Al", "Al", "Al", "Al", "Al", "Al", "Al", "Al", "N", "N", "N", "N", "N", "N", "N", "N", "Al", "Al", "Al", "Al", "Al", "Al", "Al", "Al", "N", "N", "N", "N", "N", "N", "N", "N", "Al", "Al", "Al", "Al", "Al", "Al", "Al", "Al", "N", "N", "N", "N", "N", "N", "N", "N", "Al", "Al", "Al", "Al", "Al", "Al", "Al", "Al", "N", "N", "N", "N", "N", "N", "N", "N", "Al", "Al", "Al", "Al", "Al", "Al", "Al", "Al", "N", "N", "N", "N", "N", "N", "N", "N", "Al", "Al", "Al", "Al", "Al", "Al", "Al", "Al", "N", "N", "N", "N", "N", "N", "N", "N", "Zr", "Zr", "Zr", "Zr", "Zr", "Bi", "Bi", "Bi", "Bi", "Bi", "Bi", "Zr", "Zr", "Zr", "Bi", "Bi", "Bi", "Zr", "Zr", "Zr", "Zr", "Zr", "Zr", "Bi", "Bi", "Bi", "Bi", "Bi", "Bi", "Zr", "Zr", "Zr", "Bi", "Bi", "Bi", "Zr", "Zr", "Zr", "Zr", "Zr", "Zr", "Bi", "Bi", "Bi", "Bi", "Bi", "Bi", "Zr", "Zr", "Zr"], "cartesian_positions_angstrom": [[-1.058, 2.04, -15.548], [1.041, 7.421, -15.549], [-3.118, 7.428, -15.532], [3.095, 5.156, -15.494], [-5.21, 5.126, -15.415], [-1.023, 5.126, -15.412], [-3.12, 3.818, -13.651], [1.17, 4.006, -13.498], [-1.19, 9.388, -13.499], [-0.895, 1.737, -12.686], [0.867, 7.119, -12.687], [-3.119, 7.073, -12.669], [3.108, 5.308, -10.29], [-1.553, 8.098, -10.334], [1.556, 2.716, -10.324], [6.143, 5.384, -10.236], [0.07, 5.384, -10.24], [-3.106, 5.432, -10.223], [1.554, 8.056, -10.161], [-1.55, 2.677, -10.157], [-1.507, 6.284, -9.716], [-4.705, 6.282, -9.714], [-3.104, 3.619, -9.714], [0.005, 3.596, -9.667], [-0.002, 8.975, -9.668], [1.607, 6.256, -9.621], [4.607, 6.257, -9.618], [3.107, 3.555, -9.633], [-1.536, 6.287, -7.759], [-4.676, 6.286, -7.756], [3.107, 3.574, -7.729], [-0.012, 8.969, -7.73], [-3.106, 3.603, -7.732], [1.571, 6.26, -7.706], [0.012, 3.59, -7.727], [4.642, 6.259, -7.704], [-3.105, 5.397, -7.215], [-1.556, 2.694, -7.198], [1.558, 8.073, -7.198], [0.0, 5.38, -7.179], [1.55, 2.683, -7.174], [-1.548, 8.063, -7.175], [0.001, -0.0, -7.178], [3.106, 5.36, -7.145], [-3.105, 5.386, -5.272], [-1.552, 8.066, -5.257], [-1.552, 2.692, -5.262], [-0.002, 5.38, -5.257], [1.554, 8.072, -5.262], [0.004, -0.0, -5.256], [1.554, 2.686, -5.257], [3.106, 5.372, -5.241], [-4.657, 6.273, -4.694], [3.106, 3.579, -4.685], [-3.106, 3.591, -4.704], [-1.555, 6.274, -4.694], [0.001, 8.965, -4.694], [4.661, 6.278, -4.694], [-0.001, 3.586, -4.695], [1.551, 6.278, -4.694], [-4.659, 6.276, -2.781], [3.106, 3.586, -2.781], [-3.106, 3.586, -2.781], [-1.553, 6.276, -2.781], [0.0, 8.966, -2.781], [4.659, 6.276, -2.781], [0.0, 3.586, -2.781], [1.553, 6.276, -2.781], [-3.106, 5.38, -2.193], [-1.553, 8.069, -2.193], [-1.553, 2.69, -2.193], [0.0, 5.38, -2.193], [1.553, 8.069, -2.193], [0.0, 0.0, -2.193], [1.553, 2.69, -2.193], [3.106, 5.38, -2.193], [-3.106, 5.38, -0.294], [-1.553, 8.069, -0.294], [-1.553, 2.69, -0.294], [0.0, 5.38, -0.294], [1.553, 8.069, -0.294], [0.0, 0.0, -0.294], [1.553, 2.69, -0.294], [3.106, 5.38, -0.294], [-4.659, 6.276, 0.294], [3.106, 3.586, 0.294], [-3.106, 3.586, 0.294], [-1.553, 6.276, 0.294], [0.0, 8.966, 0.294], [4.659, 6.276, 0.294], [0.0, 3.586, 0.294], [1.553, 6.276, 0.294], [-4.659, 6.276, 2.193], [3.106, 3.586, 2.193], [-3.106, 3.586, 2.193], [-1.553, 6.276, 2.193], [0.0, 8.966, 2.193], [4.659, 6.276, 2.193], [0.0, 3.586, 2.193], [1.553, 6.276, 2.193], [-3.106, 5.38, 2.781], [-1.553, 8.069, 2.781], [-1.553, 2.69, 2.781], [0.0, 5.38, 2.781], [1.553, 8.069, 2.781], [0.0, 0.0, 2.781], [1.553, 2.69, 2.781], [3.106, 5.38, 2.781], [-3.103, 5.385, 4.665], [-1.552, 8.069, 4.672], [-1.552, 2.689, 4.672], [0.001, 5.377, 4.668], [1.554, 8.067, 4.673], [-0.001, 0.006, 4.665], [1.554, 2.688, 4.674], [3.107, 5.377, 4.668], [-4.659, 6.27, 5.295], [3.106, 3.587, 5.283], [-3.105, 3.597, 5.268], [-1.55, 6.273, 5.296], [-0.001, 8.976, 5.268], [4.656, 6.273, 5.296], [0.0, 3.587, 5.283], [1.553, 6.265, 5.286], [-3.108, 3.606, 7.139], [0.002, 8.986, 7.139], [3.11, 3.584, 7.162], [-0.005, 3.584, 7.162], [1.553, 6.253, 7.168], [-4.659, 6.271, 7.178], [4.644, 6.277, 7.181], [-1.538, 6.277, 7.182], [1.553, 8.067, 7.698], [-1.53, 8.084, 7.753], [-1.575, 2.704, 7.754], [1.553, 2.68, 7.765], [0.002, 5.363, 7.83], [3.105, 5.363, 7.83], [-3.098, 5.392, 7.835], [-0.007, 0.013, 7.835], [1.553, 8.069, 9.532], [-1.5, 8.121, 9.611], [-1.604, 2.742, 9.612], [1.554, 2.699, 9.621], [-3.03, 5.401, 9.717], [6.139, 5.402, 9.717], [0.015, 5.3, 9.725], [3.094, 5.299, 9.725], [3.126, 3.482, 10.286], [-0.019, 3.482, 10.287], [0.082, 8.96, 10.293], [-3.188, 3.578, 10.295], [1.554, 6.316, 10.314], [-1.489, 6.368, 10.35], [4.596, 6.369, 10.354], [-4.658, 6.306, 10.453], [3.054, 7.122, 12.018], [0.051, 7.117, 12.023], [-4.661, 4.507, 12.024], [-3.048, 7.456, 12.101], [-0.058, 2.077, 12.106], [-2.08, 4.343, 13.305], [-1.022, 9.714, 13.309], [1.557, 4.495, 13.334], [-4.65, 6.679, 14.642], [3.714, 6.829, 14.874], [-0.589, 6.828, 14.88], [1.561, 9.004, 15.345], [-0.362, 3.652, 15.684], [3.481, 3.651, 15.686], [-0.456, 10.106, 17.53], [-2.635, 4.729, 17.532], [1.56, 4.866, 17.685], [-0.644, 7.026, 17.692], [3.764, 7.028, 17.688], [1.557, 1.677, 17.59], [-0.519, 3.624, 19.564], [3.639, 3.624, 19.564], [1.561, 8.983, 19.562], [-0.523, 6.745, 20.55], [3.641, 6.744, 20.548], [1.558, 1.364, 20.483], [-0.499, 9.758, 21.805], [-2.595, 4.379, 21.805], [1.558, 4.374, 21.802], [-0.499, 2.139, 22.745], [-2.592, 7.518, 22.744], [1.562, 7.513, 22.752], [-0.514, 6.343, 24.689], [3.634, 6.343, 24.689], [-4.652, 6.341, 24.692], [-0.511, 9.472, 24.695], [-2.581, 4.093, 24.695], [1.56, 4.093, 24.692], [-0.509, 2.14, 26.632], [-2.582, 7.52, 26.632], [1.56, 7.521, 26.629], [-0.51, 9.759, 27.581], [-2.588, 4.38, 27.581], [1.557, 4.38, 27.579], [-0.515, 6.747, 28.849], [3.629, 6.747, 28.85], [1.557, 1.364, 28.862], [-0.511, 3.616, 29.814], [3.633, 3.615, 29.814], [1.561, 8.992, 29.826]]}, "structure_relaxed_in_r2scan": {"lattice_angstrom": [[6.212, 5.38, 0.0], [-6.212, 5.38, 0.0], [-1.537, -0.46, 47.22]], "species": ["Zr", "Zr", "Zr", "Bi", "Bi", "Bi", "Zr", "Zr", "Zr", "Bi", "Bi", "Bi", "Al", "Al", "Al", "Al", "Al", "Al", "Al", "Al", "N", "N", "N", "N", "N", "N", "N", "N", "Al", "Al", "Al", "Al", "Al", "Al", "Al", "Al", "N", "N", "N", "N", "N", "N", "N", "N", "Al", "Al", "Al", "Al", "Al", "Al", "Al", "Al", "N", "N", "N", "N", "N", "N", "N", "N", "Al", "Al", "Al", "Al", "Al", "Al", "Al", "Al", "N", "N", "N", "N", "N", "N", "N", "N", "Al", "Al", "Al", "Al", "Al", "Al", "Al", "Al", "N", "N", "N", "N", "N", "N", "N", "N", "Al", "Al", "Al", "Al", "Al", "Al", "Al", "Al", "N", "N", "N", "N", "N", "N", "N", "N", "Al", "Al", "Al", "Al", "Al", "Al", "Al", "Al", "N", "N", "N", "N", "N", "N", "N", "N", "Al", "Al", "Al", "Al", "Al", "Al", "Al", "Al", "N", "N", "N", "N", "N", "N", "N", "N", "Al", "Al", "Al", "Al", "Al", "Al", "Al", "Al", "N", "N", "N", "N", "N", "N", "N", "N", "Zr", "Zr", "Zr", "Zr", "Zr", "Bi", "Bi", "Bi", "Bi", "Bi", "Bi", "Zr", "Zr", "Zr", "Bi", "Bi", "Bi", "Zr", "Zr", "Zr", "Zr", "Zr", "Zr", "Bi", "Bi", "Bi", "Bi", "Bi", "Bi", "Zr", "Zr", "Zr", "Bi", "Bi", "Bi", "Zr", "Zr", "Zr", "Zr", "Zr", "Zr", "Bi", "Bi", "Bi", "Bi", "Bi", "Bi", "Zr", "Zr", "Zr"], "cartesian_positions_angstrom": [[-1.138, 2.027, -15.556], [1.114, 7.405, -15.554], [-3.123, 7.33, -15.516], [3.095, 5.09, -15.475], [-5.231, 5.104, -15.41], [-1.009, 5.106, -15.411], [-3.12, 3.88, -13.584], [1.164, 4.127, -13.379], [-1.189, 9.509, -13.368], [-0.855, 1.858, -12.722], [0.831, 7.237, -12.719], [-3.118, 7.107, -12.692], [3.108, 5.266, -10.377], [-1.547, 8.127, -10.357], [1.548, 2.743, -10.351], [6.121, 5.356, -10.307], [0.089, 5.361, -10.304], [-3.107, 5.462, -10.238], [1.549, 8.044, -10.177], [-1.549, 2.664, -10.177], [-1.493, 6.287, -9.726], [-4.722, 6.285, -9.725], [-3.106, 3.63, -9.732], [-0.014, 3.588, -9.641], [0.015, 8.966, -9.638], [1.613, 6.252, -9.631], [4.601, 6.252, -9.629], [3.106, 3.535, -9.613], [-1.526, 6.291, -7.802], [-4.687, 6.289, -7.801], [3.106, 3.572, -7.75], [-0.006, 8.97, -7.75], [-3.106, 3.603, -7.773], [1.578, 6.255, -7.748], [0.007, 3.591, -7.751], [4.635, 6.255, -7.747], [-3.106, 5.4, -7.219], [-1.563, 2.692, -7.184], [1.564, 8.071, -7.183], [0.003, 5.384, -7.166], [1.545, 2.682, -7.16], [-1.545, 8.062, -7.159], [-0.004, 0.004, -7.164], [3.106, 5.358, -7.128], [-3.106, 5.388, -5.295], [-1.552, 8.064, -5.269], [-1.556, 2.692, -5.277], [-0.002, 5.382, -5.271], [1.557, 8.071, -5.276], [0.002, 0.002, -5.27], [1.551, 2.684, -5.27], [3.106, 5.373, -5.252], [-4.656, 6.273, -4.678], [3.106, 3.579, -4.671], [-3.106, 3.595, -4.688], [-1.556, 6.272, -4.678], [0.002, 8.965, -4.68], [4.66, 6.28, -4.675], [-0.002, 3.586, -4.68], [1.551, 6.28, -4.675], [-4.659, 6.276, -2.781], [3.106, 3.586, -2.781], [-3.106, 3.586, -2.781], [-1.553, 6.276, -2.781], [0.0, 8.966, -2.781], [4.659, 6.276, -2.781], [0.0, 3.586, -2.781], [1.553, 6.276, -2.781], [-3.106, 5.38, -2.193], [-1.553, 8.069, -2.193], [-1.553, 2.69, -2.193], [0.0, 5.38, -2.193], [1.553, 8.069, -2.193], [0.0, 0.0, -2.193], [1.553, 2.69, -2.193], [3.106, 5.38, -2.193], [-3.106, 5.38, -0.294], [-1.553, 8.069, -0.294], [-1.553, 2.69, -0.294], [0.0, 5.38, -0.294], [1.553, 8.069, -0.294], [0.0, 0.0, -0.294], [1.553, 2.69, -0.294], [3.106, 5.38, -0.294], [-4.659, 6.276, 0.294], [3.106, 3.586, 0.294], [-3.106, 3.586, 0.294], [-1.553, 6.276, 0.294], [0.0, 8.966, 0.294], [4.659, 6.276, 0.294], [0.0, 3.586, 0.294], [1.553, 6.276, 0.294], [-4.659, 6.276, 2.193], [3.106, 3.586, 2.193], [-3.106, 3.586, 2.193], [-1.553, 6.276, 2.193], [0.0, 8.966, 2.193], [4.659, 6.276, 2.193], [0.0, 3.586, 2.193], [1.553, 6.276, 2.193], [-3.106, 5.38, 2.781], [-1.553, 8.069, 2.781], [-1.553, 2.69, 2.781], [0.0, 5.38, 2.781], [1.553, 8.069, 2.781], [0.0, 0.0, 2.781], [1.553, 2.69, 2.781], [3.106, 5.38, 2.781], [-3.104, 5.386, 4.673], [-1.552, 8.07, 4.682], [-1.553, 2.69, 4.682], [0.0, 5.378, 4.678], [1.553, 8.07, 4.682], [-0.002, 0.007, 4.673], [1.553, 2.689, 4.684], [3.106, 5.378, 4.678], [-4.659, 6.271, 5.282], [3.106, 3.587, 5.272], [-3.105, 3.599, 5.26], [-1.551, 6.275, 5.283], [-0.0, 8.979, 5.26], [4.657, 6.275, 5.283], [0.0, 3.587, 5.272], [1.553, 6.27, 5.274], [-3.108, 3.611, 7.147], [0.002, 8.991, 7.147], [3.11, 3.584, 7.171], [-0.004, 3.584, 7.171], [1.553, 6.258, 7.173], [-4.659, 6.273, 7.182], [4.644, 6.277, 7.186], [-1.537, 6.277, 7.186], [1.553, 8.073, 7.68], [-1.529, 8.082, 7.727], [-1.576, 2.703, 7.727], [1.553, 2.68, 7.741], [0.004, 5.366, 7.796], [3.102, 5.367, 7.796], [-3.1, 5.396, 7.807], [-0.006, 0.017, 7.807], [1.553, 8.082, 9.534], [-1.5, 8.118, 9.606], [-1.605, 2.739, 9.606], [1.553, 2.698, 9.623], [-3.038, 5.407, 9.718], [6.144, 5.407, 9.719], [0.009, 5.309, 9.715], [3.098, 5.309, 9.715], [3.13, 3.494, 10.226], [-0.023, 3.494, 10.227], [0.074, 8.963, 10.259], [-3.18, 3.584, 10.259], [1.553, 6.322, 10.26], [-1.494, 6.36, 10.305], [4.601, 6.36, 10.305], [-4.658, 6.305, 10.403], [3.025, 7.155, 11.982], [0.082, 7.154, 11.982], [-4.658, 4.521, 12.009], [-3.053, 7.491, 12.088], [-0.052, 2.112, 12.089], [-2.164, 4.288, 13.379], [-0.938, 9.666, 13.38], [1.555, 4.49, 13.299], [-4.657, 6.661, 14.6], [3.636, 6.763, 14.835], [-0.523, 6.763, 14.836], [1.556, 8.987, 15.396], [-0.375, 3.566, 15.62], [3.485, 3.565, 15.62], [-0.49, 9.986, 17.53], [-2.61, 4.607, 17.53], [1.555, 4.7, 17.661], [-0.602, 6.893, 17.639], [3.714, 6.893, 17.639], [1.554, 1.514, 17.547], [-0.534, 3.543, 19.566], [3.646, 3.543, 19.566], [1.556, 8.916, 19.559], [-0.514, 6.679, 20.501], [3.626, 6.679, 20.501], [1.556, 1.306, 20.437], [-0.505, 9.702, 21.776], [-2.595, 4.322, 21.776], [1.556, 4.315, 21.777], [-0.515, 2.082, 22.679], [-2.586, 7.462, 22.679], [1.556, 7.458, 22.69], [-0.52, 6.359, 24.656], [3.632, 6.359, 24.656], [-4.656, 6.362, 24.658], [-0.517, 9.501, 24.657], [-2.584, 4.122, 24.657], [1.556, 4.116, 24.656], [-0.515, 2.084, 26.631], [-2.585, 7.464, 26.632], [1.556, 7.461, 26.62], [-0.514, 9.703, 27.542], [-2.586, 4.324, 27.542], [1.556, 4.32, 27.536], [-0.52, 6.689, 28.818], [3.632, 6.69, 28.816], [1.556, 1.302, 28.84], [-0.516, 3.546, 29.747], [3.628, 3.545, 29.746], [1.556, 8.946, 29.75]]}}, {"contact_face": "(001)", "contact_strains_percent": [6.3, -6.8], "area_angstrom2": 41.8, "formula": "Al45Bi20N45Zr21", "electron_barrier_eV": 1.85, "hole_barrier_eV": 3.76, "interface_energy_J_per_m2": 1.83, "rough_electron_barrier_at_the_opposite_face_eV": 2.35, "k_mesh": [6, 4, 1], "largest_force_eV_per_angstrom": 0.063, "relaxation_settled": true, "thickest_mixed_layer_angstrom": 0.0, "contact_atoms": 41, "contact_atoms_over_3.6_angstrom_from_the_semiconductors": 32, "structure_from_the_learned_potential": {"lattice_angstrom": [[4.659, 2.69, 0.0], [-6.212, 5.38, 0.0], [-0.202, 1.931, 47.535]], "species": ["Zr", "Zr", "Bi", "Bi", "Zr", "Zr", "Bi", "Bi", "Al", "Al", "Al", "Al", "Al", "N", "N", "N", "N", "N", "Al", "Al", "Al", "Al", "Al", "N", "N", "N", "N", "N", "Al", "Al", "Al", "Al", "Al", "N", "N", "N", "N", "N", "Al", "Al", "Al", "Al", "Al", "N", "N", "N", "N", "N", "Al", "Al", "Al", "Al", "Al", "N", "N", "N", "N", "N", "Al", "Al", "Al", "Al", "Al", "N", "N", "N", "N", "N", "Al", "Al", "Al", "Al", "Al", "N", "N", "N", "N", "N", "Al", "Al", "Al", "Al", "Al", "N", "N", "N", "N", "N", "Al", "Al", "Al", "Al", "Al", "N", "N", "N", "N", "N", "Zr", "Zr", "Zr", "Bi", "Bi", "Bi", "Bi", "Zr", "Zr", "Bi", "Bi", "Zr", "Zr", "Zr", "Zr", "Bi", "Bi", "Bi", "Bi", "Zr", "Zr", "Zr", "Zr", "Bi", "Bi", "Zr", "Zr", "Bi", "Bi", "Bi", "Bi", "Zr", "Zr"], "cartesian_positions_angstrom": [[0.832, 1.702, -15.592], [-2.251, 4.355, -15.55], [0.642, 4.676, -15.587], [-2.44, 7.345, -15.518], [-1.816, 1.513, -13.668], [-4.798, 4.188, -13.602], [1.06, 1.709, -12.703], [-1.844, 4.457, -12.648], [-6.157, 5.388, -10.275], [-0.035, 5.405, -10.287], [-1.557, 2.715, -10.286], [-3.117, 5.335, -10.207], [1.56, 2.686, -10.147], [3.138, 3.597, -9.734], [-0.003, 3.607, -9.689], [-1.579, 6.296, -9.669], [-3.128, 3.545, -9.638], [-4.633, 6.262, -9.613], [3.122, 3.595, -7.746], [-0.008, 3.6, -7.739], [-1.556, 6.28, -7.729], [-3.112, 3.571, -7.72], [-4.65, 6.264, -7.699], [1.559, 2.7, -7.208], [-1.546, 2.686, -7.187], [4.655, 2.691, -7.177], [-0.01, 5.38, -7.172], [-3.097, 5.368, -7.172], [-3.1, 5.376, -5.252], [-1.55, 2.688, -5.259], [-0.002, 5.379, -5.253], [-0.002, -0.001, -5.253], [1.556, 2.695, -5.265], [1.554, 0.899, -4.703], [-3.104, 3.583, -4.694], [-1.552, 6.277, -4.689], [3.105, 3.586, -4.694], [0.001, 3.584, -4.697], [1.553, 0.897, -2.781], [-3.106, 3.586, -2.781], [-1.553, 6.276, -2.781], [3.106, 3.586, -2.781], [0.0, 3.586, -2.781], [-3.106, 5.38, -2.193], [-1.553, 2.69, -2.193], [0.0, 5.38, -2.193], [0.0, 0.0, -2.193], [1.553, 2.69, -2.193], [-3.106, 5.38, -0.294], [-1.553, 2.69, -0.294], [0.0, 5.38, -0.294], [0.0, 0.0, -0.294], [1.553, 2.69, -0.294], [1.553, 0.897, 0.294], [-3.106, 3.586, 0.294], [-1.553, 6.276, 0.294], [3.106, 3.586, 0.294], [0.0, 3.586, 0.294], [1.553, 0.897, 2.193], [-3.106, 3.586, 2.193], [-1.553, 6.276, 2.193], [3.106, 3.586, 2.193], [0.0, 3.586, 2.193], [-3.106, 5.38, 2.781], [-1.553, 2.69, 2.781], [0.0, 5.38, 2.781], [0.0, 0.0, 2.781], [1.553, 2.69, 2.781], [-3.106, 5.379, 4.674], [-1.55, 2.686, 4.668], [-0.001, 5.386, 4.666], [0.001, -0.0, 4.666], [1.555, 2.688, 4.677], [1.549, 0.889, 5.289], [-3.103, 3.582, 5.281], [-1.555, 6.28, 5.29], [3.112, 3.583, 5.29], [-0.003, 3.596, 5.271], [-0.005, 3.609, 7.142], [-3.092, 3.58, 7.158], [-1.559, 6.291, 7.172], [-4.672, 6.26, 7.174], [3.118, 3.575, 7.175], [1.53, 2.692, 7.732], [-3.102, 5.365, 7.775], [-1.526, 2.684, 7.777], [-0.001, 5.41, 7.794], [-1.556, 8.06, 7.855], [1.491, 2.686, 9.575], [-3.118, 5.32, 9.635], [-1.468, 2.67, 9.644], [-0.005, 5.477, 9.663], [-6.21, 5.38, 9.775], [1.592, 0.919, 10.271], [3.014, 3.537, 10.285], [0.018, 3.705, 10.317], [-2.994, 3.531, 10.32], [-1.638, 6.245, 10.426], [1.595, 4.445, 11.952], [2.766, 1.627, 12.028], [-1.447, 4.577, 12.147], [-0.414, 1.61, 13.164], [-4.173, 4.227, 13.26], [-2.251, 6.424, 14.756], [0.988, 3.832, 14.809], [-1.954, 3.447, 15.553], [1.089, 0.712, 15.65], [-4.187, 3.906, 17.593], [-1.124, 1.235, 17.608], [0.635, 3.621, 17.641], [-2.44, 6.31, 17.64], [-1.989, 3.44, 19.605], [1.122, 0.749, 19.603], [0.919, 3.774, 20.526], [-2.185, 6.467, 20.521], [-3.957, 4.202, 21.896], [-0.851, 1.511, 21.895], [-1.054, 4.535, 22.804], [2.05, 1.845, 22.802], [-3.705, 4.348, 24.794], [-0.601, 1.658, 24.791], [1.162, 4.052, 24.795], [-1.943, 6.743, 24.793], [-1.063, 4.528, 26.78], [2.047, 1.834, 26.779], [-3.964, 4.192, 27.686], [-0.855, 1.501, 27.68], [0.914, 3.768, 29.058], [-2.197, 6.455, 29.077], [-1.984, 3.424, 29.972], [1.11, 0.746, 29.968]]}, "structure_relaxed_in_r2scan": {"lattice_angstrom": [[4.659, 2.69, 0.0], [-6.212, 5.38, 0.0], [-0.112, 1.866, 47.56]], "species": ["Zr", "Zr", "Bi", "Bi", "Zr", "Zr", "Bi", "Bi", "Al", "Al", "Al", "Al", "Al", "N", "N", "N", "N", "N", "Al", "Al", "Al", "Al", "Al", "N", "N", "N", "N", "N", "Al", "Al", "Al", "Al", "Al", "N", "N", "N", "N", "N", "Al", "Al", "Al", "Al", "Al", "N", "N", "N", "N", "N", "Al", "Al", "Al", "Al", "Al", "N", "N", "N", "N", "N", "Al", "Al", "Al", "Al", "Al", "N", "N", "N", "N", "N", "Al", "Al", "Al", "Al", "Al", "N", "N", "N", "N", "N", "Al", "Al", "Al", "Al", "Al", "N", "N", "N", "N", "N", "Al", "Al", "Al", "Al", "Al", "N", "N", "N", "N", "N", "Zr", "Zr", "Zr", "Bi", "Bi", "Bi", "Bi", "Zr", "Zr", "Bi", "Bi", "Zr", "Zr", "Zr", "Zr", "Bi", "Bi", "Bi", "Bi", "Zr", "Zr", "Zr", "Zr", "Bi", "Bi", "Zr", "Zr", "Bi", "Bi", "Bi", "Bi", "Zr", "Zr"], "cartesian_positions_angstrom": [[0.818, 1.849, -15.584], [-2.28, 4.514, -15.549], [0.612, 4.818, -15.584], [-2.469, 7.496, -15.491], [-1.952, 1.566, -13.569], [-4.939, 4.184, -13.467], [0.958, 1.813, -12.735], [-1.993, 4.512, -12.665], [-6.141, 5.343, -10.348], [-0.022, 5.439, -10.37], [-1.55, 2.717, -10.308], [-3.125, 5.328, -10.21], [1.545, 2.689, -10.185], [3.145, 3.582, -9.748], [-0.005, 3.626, -9.695], [-1.586, 6.273, -9.644], [-3.114, 3.542, -9.62], [-4.645, 6.268, -9.622], [3.128, 3.589, -7.798], [-0.008, 3.608, -7.783], [-1.558, 6.275, -7.756], [-3.113, 3.569, -7.742], [-4.656, 6.267, -7.736], [1.56, 2.705, -7.201], [-1.542, 2.681, -7.181], [4.655, 2.69, -7.164], [-0.011, 5.379, -7.152], [-3.104, 5.37, -7.154], [-3.104, 5.376, -5.264], [-1.548, 2.685, -5.278], [-0.003, 5.378, -5.264], [-0.004, 0.001, -5.268], [1.555, 2.697, -5.286], [1.553, 0.902, -4.685], [-3.102, 3.582, -4.678], [-1.554, 6.278, -4.674], [3.104, 3.586, -4.679], [0.001, 3.583, -4.68], [1.553, 0.897, -2.781], [-3.106, 3.586, -2.781], [-1.553, 6.276, -2.781], [3.106, 3.586, -2.781], [0.0, 3.586, -2.781], [-3.106, 5.38, -2.193], [-1.553, 2.69, -2.193], [0.0, 5.38, -2.193], [0.0, 0.0, -2.193], [1.553, 2.69, -2.193], [-3.106, 5.38, -0.294], [-1.553, 2.69, -0.294], [0.0, 5.38, -0.294], [0.0, 0.0, -0.294], [1.553, 2.69, -0.294], [1.553, 0.897, 0.294], [-3.106, 3.586, 0.294], [-1.553, 6.276, 0.294], [3.106, 3.586, 0.294], [0.0, 3.586, 0.294], [1.553, 0.897, 2.193], [-3.106, 3.586, 2.193], [-1.553, 6.276, 2.193], [3.106, 3.586, 2.193], [0.0, 3.586, 2.193], [-3.106, 5.38, 2.781], [-1.553, 2.69, 2.781], [0.0, 5.38, 2.781], [0.0, 0.0, 2.781], [1.553, 2.69, 2.781], [-3.108, 5.378, 4.683], [-1.552, 2.685, 4.678], [-0.003, 5.385, 4.675], [-0.003, -0.001, 4.676], [1.552, 2.688, 4.687], [1.547, 0.889, 5.276], [-3.103, 3.581, 5.269], [-1.556, 6.279, 5.275], [3.109, 3.583, 5.278], [-0.005, 3.596, 5.262], [-0.009, 3.608, 7.152], [-3.094, 3.577, 7.163], [-1.562, 6.289, 7.174], [-4.677, 6.259, 7.18], [3.114, 3.574, 7.182], [1.528, 2.691, 7.712], [-3.105, 5.365, 7.744], [-1.532, 2.682, 7.755], [-0.004, 5.408, 7.763], [-1.561, 8.059, 7.82], [1.484, 2.686, 9.579], [-3.118, 5.318, 9.625], [-1.482, 2.665, 9.65], [-0.001, 5.473, 9.656], [-6.222, 5.373, 9.767], [1.584, 0.91, 10.219], [3.015, 3.535, 10.247], [0.006, 3.7, 10.269], [-3.01, 3.537, 10.279], [-1.631, 6.246, 10.361], [1.594, 4.405, 11.954], [2.714, 1.601, 12.005], [-1.489, 4.568, 12.091], [-0.401, 1.668, 13.163], [-4.129, 4.186, 13.332], [-2.22, 6.432, 14.724], [1.028, 3.809, 14.854], [-1.971, 3.471, 15.545], [1.142, 0.714, 15.615], [-4.122, 4.003, 17.634], [-1.033, 1.321, 17.607], [0.704, 3.734, 17.667], [-2.362, 6.406, 17.634], [-1.936, 3.485, 19.646], [1.171, 0.794, 19.649], [0.966, 3.822, 20.539], [-2.144, 6.518, 20.513], [-3.924, 4.226, 21.933], [-0.82, 1.531, 21.93], [-1.022, 4.568, 22.808], [2.081, 1.876, 22.809], [-3.72, 4.31, 24.828], [-0.612, 1.621, 24.826], [1.156, 4.031, 24.826], [-1.952, 6.722, 24.824], [-1.033, 4.561, 26.839], [2.074, 1.862, 26.84], [-3.931, 4.22, 27.715], [-0.824, 1.526, 27.708], [0.959, 3.808, 29.105], [-2.155, 6.502, 29.133], [-1.94, 3.464, 29.996], [1.151, 0.793, 29.996]]}}], "notes_on_the_results": {"notes": ["the search could add or remove atoms at the chemical potentials given, as if from a reservoir, and the interface energy includes what that gained; had the two crystals been their only source, with pure elements left over, the same cells would give 1.91 J/m², or less if those elements reacted in turn"]}, "run_times": ["structure search with the learned potential PET-MAD, 2 runs (131 to 206 atoms): 562 to 613 s each on 16 vCPUs (AMD EPYC, Intel Xeon).", "r²SCAN relaxation in our DFT code, 2 runs (131 to 206 atoms): 439 to 612 s each on 16 vCPUs (Intel Xeon).", "r²SCAN single point in our DFT code (206 atoms): 2,336 s on 16 vCPUs (Intel Xeon).", "r²SCAN single point in our DFT code (131 atoms): 462 s on 16 vCPUs (Intel Xeon)."]}